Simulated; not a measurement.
{"material": "NiSn with Pt on 3 of 10 Ni sites and Zn on 5 of 10 Sn sites", "family": "alloyed compounds of solder joints and wire bonds", "design": {"compound": "NiSn", "pad_additive": "Pt", "pad_percent": 30, "solder_additive": "Zn", "solder_percent": 50}, "formula": "Ni7Pt3Sn5Zn5", "started_from": "a structure of the plain compound from a list of calculated crystals, which a learned potential may have relaxed", "space_group_of_that_start": "P6_3/mmc", "method": "r²SCAN, at 0 K, with the cell and atoms relaxed and without spin–orbit coupling", "check_against_measurements": {"summary": "For plain compounds the change of volume passed its check against diffraction, where differences between two missed by 1.6 percentage points (root mean square, 106 crystals), or 2.1 for those of Fe and Co (19). So did an additive's effect on it in alloys without Fe or Co, missing by 0.8 in 10 series. The heat was compared with calorimetry on 52 crystals, and on 11 additions, whose effects it missed by 3.7 kJ for each mole of atoms, against a bar of 2.5, and the energy above rivals is unchecked.", "properties": {"change of volume": {"bar": "missed, with an error in an additive's effect of 1.01 percentage points in alloys with Fe or Co, the only ones that missed, against a bar of 1 and 1.7 for predicting no change", "least_change_taken_as_resolved": "2.2 percentage points"}, "heat of reaction": {"bar": "missed, with an error in a change of 11 kJ for each mole of atoms, against a bar of 8 and 27 for predicting no change", "least_change_taken_as_resolved": "11.1 kJ/mol of atoms"}}}, "warnings": "The compound is in the lowest of the ordered structures that were tried, which isn't always the one that is known, and it may form only when hot or under pressure. Most measured compounds of Cu, Ni, Fe and Co give out more heat than is calculated, so a positive heat needn't mean that one doesn't form. The rivals are the elements and a list of binary compounds, calculated in the same way, with no solid solutions or ternary compounds. Phonons aren't tested.", "volume_change_on_forming_from_the_solid_elements_percent": -5.99, "heat_of_formation_kJ_per_mole_of_atoms": -24.6, "energy_above_its_rivals_kJ_per_mole_of_atoms": 12.28, "rivals_lowest_mixture_by_shares_of_the_atoms": {"NiSn": 0.2, "NiZn": 0.5, "PtSn": 0.3}, "largest_move_of_an_atom_on_relaxing_angstrom": 0.94, "largest_strain_of_the_cells_shape_percent": 16.3, "passes_the_test_of_stability": false, "test_of_stability": "On relaxing, no atom moves by over 0.6 Å and the cell's shape strains by at most 12%. The crystal also lies at most 5 kJ for each mole of atoms above its rivals, or, if the compound without additives already lies above its own rivals, at most 5 kJ more than that.", "volume_cubic_angstrom_per_atom": 15.486, "density_g_per_cm3": 10.275, "structure_before_relaxing": {"cell_angstrom": [[6.2036, 0.0, 0.0], [0.0, 6.6567, 0.0], [-0.2511, -3.3284, 7.5422]], "symbols": ["Ni", "Ni", "Sn", "Sn", "Ni", "Ni", "Sn", "Sn", "Pt", "Ni", "Zn", "Sn", "Pt", "Ni", "Zn", "Zn", "Pt", "Ni", "Zn", "Zn"], "fractional_positions": [[0.8, 0.4, 0.8], [0.5, 0.5, 0.0], [0.45, 0.18333, 0.7], [0.15, 0.61667, 0.9], [0.6, 0.8, 0.6], [0.3, 0.9, 0.8], [0.25, 0.58333, 0.5], [0.95, 0.01667, 0.7], [0.4, 0.2, 0.4], [0.1, 0.3, 0.6], [0.05, 0.98333, 0.3], [0.75, 0.41667, 0.5], [0.0, 0.0, 0.0], [0.7, 0.1, 0.2], [0.65, 0.78333, 0.9], [0.35, 0.21667, 0.1], [0.2, 0.6, 0.2], [0.9, 0.7, 0.4], [0.85, 0.38333, 0.1], [0.55, 0.81667, 0.3]]}, "structure_after_relaxing": {"cell_angstrom": [[6.4241, -0.2247, -0.8003], [-0.1831, 6.7486, -0.4803], [-1.1107, -3.9626, 7.5878]], "symbols": ["Ni", "Ni", "Sn", "Sn", "Ni", "Ni", "Sn", "Sn", "Pt", "Ni", "Zn", "Sn", "Pt", "Ni", "Zn", "Zn", "Pt", "Ni", "Zn", "Zn"], "fractional_positions": [[0.86687, 0.42839, 0.82599], [0.64064, 0.58199, 0.04579], [0.47106, 0.20029, 0.70255], [0.25302, 0.66371, 0.93954], [0.60125, 0.79919, 0.60352], [0.38289, 0.95193, 0.83751], [0.20844, 0.58147, 0.49577], [0.98615, 0.01996, 0.69513], [0.32356, 0.15601, 0.36869], [0.09616, 0.30034, 0.60083], [-0.06801, 0.93819, 0.26445], [0.73622, 0.40114, 0.50706], [0.09461, 0.05737, 0.0274], [0.57798, 0.02133, 0.15343], [0.71387, 0.77667, 0.8829], [0.4374, 0.36776, 0.16425], [0.09322, 0.55889, 0.16585], [0.81815, 0.64069, 0.36127], [0.75831, 0.23589, 0.03552], [0.50824, 0.81878, 0.32256]]}, "additives_sites": "One ordered arrangement, the lowest that the learned potential PET-MAD found on relaxing candidates. It also gave the starting volume.", "run_times": ["search of arrangements with the learned potential PET-MAD (20 atoms): 125 s on 16 vCPUs (AMD EPYC).", "r²SCAN relaxation of the cell, 2 runs (20 atoms): 1,437 to 2,589 s each on 16 vCPUs (AMD EPYC).", "r²SCAN bands in the DFT code (20 atoms): 263 s on 16 vCPUs (AMD EPYC)."]}